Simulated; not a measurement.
{"formula": "Nb4CoSi", "space_group": "P4/mcc", "property": "plasma frequency and Fermi velocity", "method": {"name": "r²SCAN", "program": "The DFT code and BoltzTraP2 26.3.1", "known_error": "In our tests on 28 metals, its plasma frequencies missed the measured ones by 13% in the median and were mostly too high, most of all in the magnets Fe and FeSn, at 1.7 and 2.6 times the measured."}, "notes": ["BoltzTraP2 interpolated the bands from 120 irreducible k-points. The sums over the Fermi surface are at 300 K, without spin–orbit coupling. The plasma frequency is Drude's, unscreened. All electrons are taken to have one mean free path λ, which isn't calculated. Correlations that make electrons heavier are left out.", "The remaining notes are on the crystal's structure and ground state.", "r²SCAN puts the magnetic metals Cr, Fe and Co too low in energy beside many of their compounds, so one that has been made can seem unstable, most of all where that element is among its competing phases."], "structure": {"cell": {"a": 6.184, "c": 4.999}, "sites": [["Nb", "8m", 0.1519, 0.3324, 0], ["Co", "2a", 0, 0, 0.25], ["Si", "2c", 0.5, 0.5, 0.25]], "relaxed_in": "r²SCAN", "starting_structure": "a calculated one from the Materials Project"}, "values": {"plasma_frequency_eV": 2.6, "rms_fermi_velocity_1e5_m_per_s": 2.15, "resistivity_times_mean_free_path_1e-16_ohm_m2": 17.2, "lowest_plasma_frequency_eV": 2.37, "highest_plasma_frequency_eV": 3.01, "resistivity_times_mean_free_path_along_best_axis_1e-16_ohm_m2": 13.4, "resistivity_times_mean_free_path_along_worst_axis_1e-16_ohm_m2": 20.0}, "ground_state": {"method": "r²SCAN", "program": "dft", "energy_above_hull_meV_per_atom": 25, "magnetic_order": "none"}, "notes_on_the_results": {"notes": ["The plasma frequency is 2.37 eV in the ab plane and 3.01 along c, with a root mean square of 2.60.", "The resistivity times λ is 20.0 × 10⁻¹⁶ Ω m² in the ab plane and 13.4 along c, with a harmonic mean of 17.2."]}, "run_times": {"this_property": ["r²SCAN single point with band energies (12 atoms, 250 k-points, bands at 54 k-points): 17 s on 4 vCPUs (AMD EPYC).", "r²SCAN single point with band energies, 2 runs (12 atoms, 250 k-points): 9 s (bands at 120 k-points) and 13 s (bands at 320 k-points) on 16 vCPUs (AMD EPYC).", "BoltzTraP2, band interpolation and Boltzmann transport, 2 runs (12 atoms, 10 bands): 5 s (54 irreducible k-points) and 6 s (120 irreducible k-points) on 4 vCPUs (AMD EPYC).", "Together these used 7.7 vCPU-minutes."]}}